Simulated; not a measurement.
{"formula": "SrSiN2", "space_group": "P2_1/c", "property": "surface energy and band edges", "of": {"face": "(0 1 0)", "termination": "Sr, with N at 0.14 Å beneath it as cut"}, "method": {"name": "r²SCAN on a slab, with HSE06 for the band edges that are marked so", "program": "dft", "known_error": "In our tests on ten faces, ionisation energies were on average 0.4 eV off in HSE06 and 0.8 in r²SCAN, and up to 1.1 and 1.7 too low (MgO), and seven faces' affinities 0.3 and 0.4 eV off on average, and up to 0.9 and 1.2; the surface energy is untested."}, "notes": ["The band edges are the crystal's own, and leave out the face's states in the gap.", "The cut breaks 19.8 Sr–N (2.63 to 2.95 Å) and 6.6 Si–N (1.77 Å) bonds per nm², for the two new faces together.", "The slab is bare and stoichiometric. A learned potential (PET-OMat) chose its cut and starting positions, from which r²SCAN relaxed it, with its middle held. A reconstruction may have been missed.", "The remaining notes are on the crystal's structure and ground state.", "The gap in r²SCAN is typically 20 to 30% too narrow, by our tests."], "caution": "Some of these results are doubtful; see the notes after them.", "values": {"surface_energy_J_per_m2": 1.65, "ionisation_energy_eV": 3.8, "electron_affinity_eV": 0.4, "ionisation_energy_hse06_eV": 4.28, "electron_affinity_hse06_eV": 0.2, "gap_at_face_eV": 2.57, "filled_surface_states_above_valence_top_eV": 0.13, "empty_surface_states_below_conduction_bottom_eV": 0.7, "tensile_surface_stress_averaged_over_directions_N_per_m": 0.4, "outer_atoms_move_out_from_slab_middle_A": {"Sr": -0.19}}, "structure": {"cell": {"a": 5.995, "b": 7.273, "c": 5.509, "beta": 113.49}, "sites": [["Sr", "4e", 0.1617, 0.0707, 0.3241], ["Si", "4e", 0.3926, 0.6413, 0.4343], ["N", "4e", 0.2819, 0.7274, 0.1188], ["N", "4e", 0.2932, 0.0899, 0.9162]], "relaxed_in": "r²SCAN", "starting_structure": "a measured one from the Crystallography Open Database", "slab": {"atoms": 48, "thickness_A": 21.8, "surface_cell": {"a": 5.51, "b": 5.99, "gamma": 113.5}}}, "ground_state": {"method": "r²SCAN", "program": "dft", "energy_above_hull_meV_per_atom": 0, "magnetic_order": "none"}, "notes_on_the_results": {"notes": ["The lowest of the face's empty states lies only 1.10 eV under the vacuum level, and so may reach well outside the face."]}, "run_times": {"this_property": ["The learned potential PET-OMat, first guess at the structure, which DFT may not use (16 atoms): 9 s on 4 vCPUs (Intel Xeon).", "The learned potential PET-OMat, screening and relaxations of candidate slabs, 3 runs (at most 128 atoms): from 1.7 min (1 face) to 12 min (14 faces) on 16 vCPUs, summing to 16 min.", "r²SCAN relaxation in a fixed cell (32 atoms, 9 k-points, cell with vacuum, 6 steps): 17 s on 4 vCPUs (AMD EPYC 9R45).", "r²SCAN relaxation in a fixed cell, 5 runs (cell with vacuum): from 8 s (32 atoms, 9 k-points, 8 steps) to 39 s (80 atoms, 6 k-points, 6 steps) on 16 vCPUs (AMD EPYC), summing to 2.0 min.", "r²SCAN single point, 6 runs: from 8 s (16 atoms, 60 k-points) to 25 s (32 atoms, 9 k-points, cell with vacuum) on 4 vCPUs, summing to 95 s.", "r²SCAN single point, 6 runs (cell with vacuum): from 11 s (32 atoms, 16 k-points) to 37 s (80 atoms, 12 k-points) on 16 vCPUs (AMD EPYC), summing to 1.9 min.", "r²SCAN single point with band energies, 3 runs (cell with vacuum): from 42 s (48 atoms, 12 k-points, bands at 22 k-points) to 97 s (80 atoms, 12 k-points, bands at 22 k-points) on 16 vCPUs (AMD EPYC), summing to 3.1 min.", "r²SCAN single point with band energies, 2 runs (16 atoms, bands at 1 k-point): 8 s (24 k-points) and 10 s (45 k-points) on 4 vCPUs (AMD EPYC).", "HSE06 single point with band energies (16 atoms, 24 k-points, bands at 3 k-points): 19 s on 16 vCPUs (AMD EPYC).", "HSE06 single point, 3 runs (cell with vacuum): from 2.7 min (32 atoms, 6 k-points) to 11 min (48 atoms, 6 k-points) on 16 vCPUs (AMD EPYC), summing to 18 min.", "Together these used 11 vCPU-hours.", "These runs were for 3 cuts of its faces together."]}}